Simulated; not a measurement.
{"formula": "Y2ScAlS6", "space_group": "R3", "property": "band gap under pressure", "method": {"name": "r²SCAN, from cells of slightly less and more volume with the shape and atoms relaxed, at 0 K", "program": "dft", "known_error": "In our tests of r²SCAN on nine mostly stiff crystals without moments, the gap's dE/d ln V was on average 1.0 eV from the measured one and its dE/dP 7 meV per GPa, though a soft crystal's error per GPa can be many times that."}, "notes": ["The remaining notes are on the crystal's structure and ground state.", "The gap in r²SCAN is typically 20 to 30% too narrow, by our tests."], "caution": "Some of these results are doubtful; see the notes after them.", "values": {"gap_slope_with_pressure_meV_per_GPa": 0.6, "gap_slope_with_log_volume_eV": -0.05, "least_direct_gap_slope_with_log_volume_eV": -1.04, "hydrostatic_bulk_modulus_GPa": 77.1}, "structure": {"cell": {"a": 6.606, "c": 17.335}, "sites": [["Y", "3a", 0, 0, 0], ["Y", "3a", 0, 0, 0.5003], ["Sc", "3a", 0, 0, 0.205], ["Al", "3a", 0, 0, 0.7044], ["S", "9b", 0.0498, 0.3355, 0.7756], ["S", "9b", 0.0605, 0.705, 0.2804]], "relaxed_in": "r²SCAN", "starting_structure": "a calculated one from the Alexandria database"}, "ground_state": {"method": "r²SCAN", "program": "dft", "energy_above_hull_meV_per_atom": 87, "band_gap_eV": 2.27, "magnetic_order": "none"}, "notes_on_the_results": {"notes": ["With 2% less and more volume (steps of 0.02 in ln V), and the shape and atoms relaxed, the pressure changes by +1.59 and −1.49 GPa, which is a bulk modulus of 77.1 GPa. Each 1% of volume changes a by 0.25% and c by 0.50%.", "The r²SCAN gap changes by −1 meV when squeezed and by −2 meV when stretched, so dE/d ln V is −0.05 eV and dE/dP is 0.6 meV per GPa. The two sides differ, so that slope is rough.", "The least direct gap changes by +19 meV when squeezed and by −22 meV when stretched, so its dE/d ln V is −1.04 eV and its dE/dP is 13.5 meV per GPa.", "A slope of under 1 eV in the volume is within the method's error, so even its sign is unsure."]}, "run_times": {"this_property": ["r²SCAN relaxation in a fixed cell, 5 runs (10 atoms, 6×6×6 k-mesh): from 8 s (1 step) to 25 s (6 steps) on 16 vCPUs (Intel Xeon), summing to 71 s.", "r²SCAN single point with band energies, 3 runs (10 atoms, 50 k-points, bands at 38 k-points): 9 s each on 4 vCPUs (AMD EPYC), summing to 27 s.", "Together these used 21 vCPU-minutes."]}}